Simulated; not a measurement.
{"series": "on several surfaces: first SiH₂(NEt₂)₂ binds at X–H and loses NEt₂ as HNEt₂; and in this step the radical NH₂ takes a hydrogen from the grafted group's NEt₂", "what_changes": "the surface", "about": "These values are gathered from the members' own records, and the series may have further members that aren't given here. A pair of members is compared in the methods that have both. The methods disagree on it if two put it in opposite orders, each by more than any stated margin, and it's otherwise too close to tell if one is within that margin. Signs are counted likewise. A percentage is null where the mean size is within the margin. Agreement between methods doesn't show that they're right.", "quantities": [{"quantity": "the saddle's energy from the gas, in eV", "methods_and_checks": ["Plane-wave PAW DFT on slabs in VASP 6.6.1, with no zero-point terms. A learned potential proposed the structures, r²SCAN+rVV10 converged them, and any other method is a single point on those. This sort of step hasn't been checked against measurements. Where 17 of our saddles' energies from the gas were set against experiments, mostly for small molecules on silicon and metals, r²SCAN+rVV10 was off by 0.38 eV on average (70% of their mean size), and too low in 16. On the same structures the error was 0.30 eV (55%) in rev-vdW-DF2, 0.28 eV (51%) in RPBE. These checks, and any counts of repeated searches, are from calculations in our DFT code, another code. On our DFT code's structures for 81 cases, VASP's barriers and energies differed from that code's by a mean 0.016 eV in r²SCAN+rVV10 (1.4% of their mean size), by 0.009 eV or less in HSE06-D3(BJ) and RPBE (under 1%), and by 0.031 eV in rev-vdW-DF2 (3%). In the 38 quickest of 64 cases that were repeated whole, r²SCAN+rVV10's values differed by a median 0.013 eV (1%). But three of those searches ended with another path or site, and had values up to fourfold, or 1.5 eV, apart. RPBE has no dispersion term, so can put a state that dispersion binds, as it does a large adsorbed molecule, far too high. The methods' agreement is therefore also counted without it. A value “on a cluster” is a hybrid's on the slab, corrected to the named method on a cluster that is cut from it, and so isn't independent of that hybrid's."], "members": [{"member": "α-cristobalite SiO₂(101) with 4.9 single silanols per nm²", "note": "Its own record lists a doubt. Its radical was aimed by rule, with no wider search. It takes a hydrogen bond from an OH neither at the path's start nor at its top saddle. Its adsorption energy and barrier count from a deeper well that another case found, whereas most aimed steps' count from their own path's start.", "r²SCAN+rVV10": -0.08, "CCSD(T) on a cluster": 0.29, "HSE06-D3(BJ)": 0.02, "rev-vdW-DF2": -0.22, "RPBE": 0.09, "ωB97M-V on a cluster": 0.23}, {"member": "β-Si₃N₄(0001) with 6.0 NH₂ and 6.0 NH per nm²", "note": "Its radical was aimed by rule, with no wider search.", "r²SCAN+rVV10": -0.11, "CCSD(T) on a cluster": 0.23, "HSE06-D3(BJ)": -0.02, "rev-vdW-DF2": -0.28, "RPBE": -0.05, "ωB97M-V on a cluster": 0.17}], "agreement": {"margin": 0.03, "all methods but CCSD(T) on a cluster and RPBE and ωB97M-V on a cluster": {"on_each_member's_sign": {"agree": 0, "disagree": 0, "too_close_to_tell": 2}, "on_each_pair's_order": {"agree": 0, "disagree": 0, "too_close_to_tell": 1}}, "all methods": {"on_each_member's_sign": {"agree": 0, "disagree": 2}, "on_each_pair's_order": {"agree": 0, "disagree": 0, "too_close_to_tell": 1}}, "HSE06-D3(BJ) against r²SCAN+rVV10": {"on_each_member's_sign": {"agree": 0, "disagree": 0, "too_close_to_tell": 2}, "on_each_pair's_order": {"agree": 0, "disagree": 0, "too_close_to_tell": 1}, "mean_difference": 0.095, "mean_absolute_difference_as_percent_of_the_mean_size": 100.0, "mean_absolute_difference_in_changes_between_members_as_percent_of_their_mean_size": null}, "rev-vdW-DF2 against r²SCAN+rVV10": {"on_each_member's_sign": {"agree": 2, "disagree": 0}, "on_each_pair's_order": {"agree": 0, "disagree": 0, "too_close_to_tell": 1}, "mean_difference": -0.155, "mean_absolute_difference_as_percent_of_the_mean_size": 163.2, "mean_absolute_difference_in_changes_between_members_as_percent_of_their_mean_size": null}, "CCSD(T) on a cluster against r²SCAN+rVV10": {"on_each_member's_sign": {"agree": 0, "disagree": 2}, "on_each_pair's_order": {"agree": 0, "disagree": 0, "too_close_to_tell": 1}, "mean_difference": 0.355, "mean_absolute_difference_as_percent_of_the_mean_size": 373.7, "mean_absolute_difference_in_changes_between_members_as_percent_of_their_mean_size": null}, "RPBE against r²SCAN+rVV10": {"on_each_member's_sign": {"agree": 1, "disagree": 1}, "on_each_pair's_order": {"agree": 0, "disagree": 0, "too_close_to_tell": 1}, "mean_difference": 0.115, "mean_absolute_difference_as_percent_of_the_mean_size": 121.1, "mean_absolute_difference_in_changes_between_members_as_percent_of_their_mean_size": null}, "ωB97M-V on a cluster against r²SCAN+rVV10": {"on_each_member's_sign": {"agree": 0, "disagree": 2}, "on_each_pair's_order": {"agree": 0, "disagree": 0, "too_close_to_tell": 1}, "mean_difference": 0.295, "mean_absolute_difference_as_percent_of_the_mean_size": 310.5, "mean_absolute_difference_in_changes_between_members_as_percent_of_their_mean_size": null}}}, {"quantity": "the adsorption energy, in eV", "methods_and_checks": ["Plane-wave PAW DFT on slabs in VASP 6.6.1, with no zero-point terms. A learned potential proposed the structures, r²SCAN+rVV10 converged them, and any other method is a single point on those. This sort of step hasn't been checked against measurements. Where 17 of our saddles' energies from the gas were set against experiments, mostly for small molecules on silicon and metals, r²SCAN+rVV10 was off by 0.38 eV on average (70% of their mean size), and too low in 16. On the same structures the error was 0.30 eV (55%) in rev-vdW-DF2, 0.28 eV (51%) in RPBE. These checks, and any counts of repeated searches, are from calculations in our DFT code, another code. On our DFT code's structures for 81 cases, VASP's barriers and energies differed from that code's by a mean 0.016 eV in r²SCAN+rVV10 (1.4% of their mean size), by 0.009 eV or less in HSE06-D3(BJ) and RPBE (under 1%), and by 0.031 eV in rev-vdW-DF2 (3%). In the 38 quickest of 64 cases that were repeated whole, r²SCAN+rVV10's values differed by a median 0.013 eV (1%). But three of those searches ended with another path or site, and had values up to fourfold, or 1.5 eV, apart. RPBE has no dispersion term, so can put a state that dispersion binds, as it does a large adsorbed molecule, far too high. The methods' agreement is therefore also counted without it. A value “on a cluster” is a hybrid's on the slab, corrected to the named method on a cluster that is cut from it, and so isn't independent of that hybrid's."], "members": [{"member": "α-cristobalite SiO₂(101) with 4.9 single silanols per nm²", "note": "Its own record lists a doubt. Its radical was aimed by rule, with no wider search. It takes a hydrogen bond from an OH neither at the path's start nor at its top saddle. Its adsorption energy and barrier count from a deeper well that another case found, whereas most aimed steps' count from their own path's start.", "r²SCAN+rVV10": -0.4, "CCSD(T) on a cluster": -0.39, "HSE06-D3(BJ)": -0.4, "rev-vdW-DF2": -0.38, "RPBE": -0.11, "ωB97M-V on a cluster": -0.39}, {"member": "β-Si₃N₄(0001) with 6.0 NH₂ and 6.0 NH per nm²", "note": "Its radical was aimed by rule, with no wider search.", "r²SCAN+rVV10": -0.12, "CCSD(T) on a cluster": 0.03, "HSE06-D3(BJ)": -0.07, "rev-vdW-DF2": -0.23, "RPBE": -0.06, "ωB97M-V on a cluster": 0.0}], "agreement": {"margin": 0.03, "all methods but CCSD(T) on a cluster and RPBE and ωB97M-V on a cluster": {"on_each_member's_sign": {"agree": 2, "disagree": 0}, "on_each_pair's_order": {"agree": 1, "disagree": 0}}, "all methods": {"on_each_member's_sign": {"agree": 1, "disagree": 0, "too_close_to_tell": 1}, "on_each_pair's_order": {"agree": 1, "disagree": 0}}, "HSE06-D3(BJ) against r²SCAN+rVV10": {"on_each_member's_sign": {"agree": 2, "disagree": 0}, "on_each_pair's_order": {"agree": 1, "disagree": 0}, "mean_difference": 0.025, "mean_absolute_difference_as_percent_of_the_mean_size": 9.6, "mean_absolute_difference_in_changes_between_members_as_percent_of_their_mean_size": 17.9}, "rev-vdW-DF2 against r²SCAN+rVV10": {"on_each_member's_sign": {"agree": 2, "disagree": 0}, "on_each_pair's_order": {"agree": 1, "disagree": 0}, "mean_difference": -0.045, "mean_absolute_difference_as_percent_of_the_mean_size": 25.0, "mean_absolute_difference_in_changes_between_members_as_percent_of_their_mean_size": 46.4}, "CCSD(T) on a cluster against r²SCAN+rVV10": {"on_each_member's_sign": {"agree": 1, "disagree": 0, "too_close_to_tell": 1}, "on_each_pair's_order": {"agree": 1, "disagree": 0}, "mean_difference": 0.08, "mean_absolute_difference_as_percent_of_the_mean_size": 30.8, "mean_absolute_difference_in_changes_between_members_as_percent_of_their_mean_size": 50.0}, "RPBE against r²SCAN+rVV10": {"on_each_member's_sign": {"agree": 2, "disagree": 0}, "on_each_pair's_order": {"agree": 1, "disagree": 0}, "mean_difference": 0.175, "mean_absolute_difference_as_percent_of_the_mean_size": 67.3, "mean_absolute_difference_in_changes_between_members_as_percent_of_their_mean_size": 82.1}, "ωB97M-V on a cluster against r²SCAN+rVV10": {"on_each_member's_sign": {"agree": 1, "disagree": 0, "too_close_to_tell": 1}, "on_each_pair's_order": {"agree": 1, "disagree": 0}, "mean_difference": 0.065, "mean_absolute_difference_as_percent_of_the_mean_size": 25.0, "mean_absolute_difference_in_changes_between_members_as_percent_of_their_mean_size": 39.3}}}, {"quantity": "the reaction energy, in eV", "methods_and_checks": ["Plane-wave PAW DFT on slabs in VASP 6.6.1, with no zero-point terms. A learned potential proposed the structures, r²SCAN+rVV10 converged them, and any other method is a single point on those. This sort of step hasn't been checked against measurements. Where 17 of our saddles' energies from the gas were set against experiments, mostly for small molecules on silicon and metals, r²SCAN+rVV10 was off by 0.38 eV on average (70% of their mean size), and too low in 16. On the same structures the error was 0.30 eV (55%) in rev-vdW-DF2, 0.28 eV (51%) in RPBE. These checks, and any counts of repeated searches, are from calculations in our DFT code, another code. On our DFT code's structures for 81 cases, VASP's barriers and energies differed from that code's by a mean 0.016 eV in r²SCAN+rVV10 (1.4% of their mean size), by 0.009 eV or less in HSE06-D3(BJ) and RPBE (under 1%), and by 0.031 eV in rev-vdW-DF2 (3%). In the 38 quickest of 64 cases that were repeated whole, r²SCAN+rVV10's values differed by a median 0.013 eV (1%). But three of those searches ended with another path or site, and had values up to fourfold, or 1.5 eV, apart. RPBE has no dispersion term, so can put a state that dispersion binds, as it does a large adsorbed molecule, far too high. The methods' agreement is therefore also counted without it. A value “on a cluster” is a hybrid's on the slab, corrected to the named method on a cluster that is cut from it, and so isn't independent of that hybrid's."], "members": [{"member": "α-cristobalite SiO₂(101) with 4.9 single silanols per nm²", "note": "Its own record lists a doubt. Its radical was aimed by rule, with no wider search. It takes a hydrogen bond from an OH neither at the path's start nor at its top saddle. Its adsorption energy and barrier count from a deeper well that another case found, whereas most aimed steps' count from their own path's start.", "r²SCAN+rVV10": -0.69, "CCSD(T) on a cluster": -0.57, "HSE06-D3(BJ)": -0.7, "rev-vdW-DF2": -0.75, "RPBE": -0.73, "ωB97M-V on a cluster": -0.66}, {"member": "β-Si₃N₄(0001) with 6.0 NH₂ and 6.0 NH per nm²", "note": "Its radical was aimed by rule, with no wider search.", "r²SCAN+rVV10": -0.8, "CCSD(T) on a cluster": -0.69, "HSE06-D3(BJ)": -0.82, "rev-vdW-DF2": -0.9, "RPBE": -0.9, "ωB97M-V on a cluster": -0.77}], "agreement": {"margin": 0.03, "all methods but CCSD(T) on a cluster and RPBE and ωB97M-V on a cluster": {"on_each_member's_sign": {"agree": 2, "disagree": 0}, "on_each_pair's_order": {"agree": 1, "disagree": 0}}, "all methods": {"on_each_member's_sign": {"agree": 2, "disagree": 0}, "on_each_pair's_order": {"agree": 1, "disagree": 0}}, "HSE06-D3(BJ) against r²SCAN+rVV10": {"on_each_member's_sign": {"agree": 2, "disagree": 0}, "on_each_pair's_order": {"agree": 1, "disagree": 0}, "mean_difference": -0.015, "mean_absolute_difference_as_percent_of_the_mean_size": 2.0, "mean_absolute_difference_in_changes_between_members_as_percent_of_their_mean_size": 9.1}, "rev-vdW-DF2 against r²SCAN+rVV10": {"on_each_member's_sign": {"agree": 2, "disagree": 0}, "on_each_pair's_order": {"agree": 1, "disagree": 0}, "mean_difference": -0.08, "mean_absolute_difference_as_percent_of_the_mean_size": 10.7, "mean_absolute_difference_in_changes_between_members_as_percent_of_their_mean_size": 36.4}, "CCSD(T) on a cluster against r²SCAN+rVV10": {"on_each_member's_sign": {"agree": 2, "disagree": 0}, "on_each_pair's_order": {"agree": 1, "disagree": 0}, "mean_difference": 0.115, "mean_absolute_difference_as_percent_of_the_mean_size": 15.4, "mean_absolute_difference_in_changes_between_members_as_percent_of_their_mean_size": 9.1}, "RPBE against r²SCAN+rVV10": {"on_each_member's_sign": {"agree": 2, "disagree": 0}, "on_each_pair's_order": {"agree": 1, "disagree": 0}, "mean_difference": -0.07, "mean_absolute_difference_as_percent_of_the_mean_size": 9.4, "mean_absolute_difference_in_changes_between_members_as_percent_of_their_mean_size": 54.5}, "ωB97M-V on a cluster against r²SCAN+rVV10": {"on_each_member's_sign": {"agree": 2, "disagree": 0}, "on_each_pair's_order": {"agree": 1, "disagree": 0}, "mean_difference": 0.03, "mean_absolute_difference_as_percent_of_the_mean_size": 4.0, "mean_absolute_difference_in_changes_between_members_as_percent_of_their_mean_size": 0.0}}}]}